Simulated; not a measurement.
{"fragment": "Mo(NH)I4", "formula": "MoHNI4", "face": "β-Mo₂N(001)", "about": "Part of a network of reactions for the thermal atomic layer deposition of Mo2N on itself. The slab was cut from the crystal at rev-vdW-DF2's lattice (a = 4.244, c = 7.987 Å), and is 10.3 Å thick, with its lowest 67% of atoms held and Mo and N outermost. In rev-vdW-DF2 it had the lowest surface energy of 12 endings with the film's own formula, of 8 low-index faces that aren't polar, each in its smallest cell. In rev-vdW-DF2's tests of this slab with Cl, CO and an adatom, a finer k-mesh than the energies' moved an energy of adsorption by up to 0.03 eV (1.3%), a wider cell (where the site was the same) by 0.01 eV (0.4%), and more held layers by 0.01 eV (0.6%), where the percentages are of those energies' mean size. In rev-vdW-DF2 3.5% of the bulk crystal's phonon modes are imaginary, down to 125i cm⁻¹, so it may distort, though this slab didn't. By that functional's static energies this ending would take up more N wherever the film is stable, so a lone fragment here binds to a face that would probably be partly covered. Vibrations are taken on a rigid slab, so by the reduced mass the stretch of a bond to one of its N, other than H's, can be a quarter or more too low. The film is taken to be this form of the crystal, though it may grow in another, or be amorphous.", "method": "Plane-wave PAW DFT. rev-vdW-DF2 made the structures and vibrations, from starts that learned potentials proposed, and r²SCAN+rVV10, optB88-vdW and RPBE are single points on those structures. optB88-vdW is close kin to rev-vdW-DF2, so their agreement shows little, and RPBE has no dispersion, so it binds large fragments too weakly. A star marks what is adsorbed. Each fragment is alone in its cell on a clean face, where a film that grows is crowded and rough. Energies are electronic, with no zero-point energy unless they say so. The slab is Mo72N36, with its lowest 72 atoms held, in a cell of 1.08 nm² by 27.5 Å, with a dipole correction. Its k-mesh is 2×2 shifted for structures and 3×3 shifted for energies, which are extrapolated from a Gaussian smearing of 0.2 eV. Each energy had a search for lower electronic states. rev-vdW-DF2's also tested for a magnet, and the other methods have spin only where it found one. Free molecules and solids were relaxed in rev-vdW-DF2 too, in cells and meshes of their own, and each method has one cutoff for them and the slab. Atoms count as bonded within 1.22 times the sum of their covalent radii plus 0.1 Å, and hollows of different stacking aren't told apart. Wavenumbers are with the slab held still, so by the reduced mass the stretch of a bond to one of its atoms is too low, by up to about half where that atom is much the lighter.", "search": "The learned potential PET-MAD relaxed 112 starts, which were made by docking it at random sites. It then tried 96 changes to the lowest. Another learned potential relaxed 144 more starts. DFT relaxed 3 of the proposed structures.", "known_errors": ["Against 9 binding energies of H, O and small molecules on Ru, Rh and Ir, derived from measurements, the mean absolute error was 0.33 eV (29% of the mean size) in rev-vdW-DF2, 0.49 (43%) in r²SCAN+rVV10, 0.33 (29%) in optB88-vdW and 0.29 (25%) in RPBE. In rev-vdW-DF2, all of them were too strong. RPBE's error is mostly that of NH₃ and two alkanes, which it binds too weakly or not at all. In rev-vdW-DF2, 7 differences between them of over 0.2 eV (0.61 on average) were 25% off, and 100% had the right sign. So rev-vdW-DF2 missed our pass mark (0.2 eV and 25%, with differences under 50% off and 85% right in sign). Trends between faces are barely tested. No measured case had a halogen, a precursor or a large ligand, or was on Mo or a compound.", "In all 26 whole reactions that were checked against tabulated enthalpies (of metal halides, carbonyls and RuO₄), all four methods put the way from the gaseous precursor to the film too far uphill, by a mean 1.6 to 1.9 eV a molecule (47% to 57% of the mean size). Their spread doesn't show this error, and how it's shared among the steps is unknown.", "A random 75 early fragments were searched again, about three times as hard and from another seed. In rev-vdW-DF2 that found a state over 0.1 eV lower (3% of a mean formation energy) in 6 of them, by at most 0.8 eV. The larger ones among them had had about 50 to 65 starts on PET-MAD, where later ones have 112."], "first_starts_that_became_something_else_on_PET-MAD": {"Mo(NH)I2* + 2 I*": 37, "Mo(NH)I* + 3 I*": 35, "Mo(NH)I3* + I*": 19}, "formation_energy_eV": {"reaction": "Mo(solid) + 4 HI(g) + NH3(g) → Mo(NH)I4* + 3 H2(g)", "rev-vdW-DF2": -7.53, "r²SCAN+rVV10": -8.08, "optB88-vdW": -7.79, "RPBE": -4.66, "range": "3.42 eV, 49% of their mean size (0.55 eV without RPBE)", "signs": "agree"}, "in_rev-vdW-DF2": {"bonded": "Mo to 3 Mo and 1 N; I to 2 Mo (×2); I to 4 Mo; N to 1 Mo", "bonds_to_the_slab_Å": {"Mo1–N(s)": [2.16], "Mo1–Mo(s)": [2.6, 2.87, 3.3], "I2–Mo(s)": [2.81, 3.14], "I4–Mo(s)": [2.86, 2.93], "I5–Mo(s)": [2.86, 2.97, 3.33, 3.35], "N6–Mo(s)": [1.97]}, "own_bonds_Å": {"Mo1–I2": 2.91, "Mo1–I3": 2.76, "Mo1–I4": 2.96, "Mo1–I5": 3.15, "Mo1–N6": 1.95, "N6–H7": 1.03}, "bader_charge_e": -1.2, "bader_charges_e": {"Mo1": 1.08, "I2": -0.31, "I3": -0.48, "I4": -0.35, "I5": -0.37, "N6": -1.15, "H7": 0.38}, "work_function_eV": {"clean": 4.15, "with_it": 4.86}, "d_band_centre_of_the_bonded_atoms_when_clean_eV": -0.3, "largest_move_of_a_slab_atom_Å": 0.21, "wavenumbers_cm-1": "28 31 39 53 57 62 72 78 99 103 116 118 123 151 204 232 440 499 636 813 3365", "poses_and_their_eV_above_it_on_the_structures_mesh": [["Mo to 3 Mo and 1 N; I to 2 Mo (×2); I to 4 Mo; N to 1 Mo", 0.0], ["Mo to 3 Mo and 1 N; I to 3 Mo (×2); I to 2 Mo; N to 1 Mo", 0.06]], "structure_Å": "Mo1 0.00 0.00 1.80; I2 -0.01 2.89 2.15; I3 -0.20 0.06 4.55; I4 0.34 -2.93 2.08; I5 -3.08 -0.62 2.01; N6 1.93 0.28 1.74; H7 2.59 0.14 2.51; Mo(s) -1.20 0.84 -0.34; N(s) 0.30 -0.74 -0.20; Mo(s) 1.93 0.83 -0.15; Mo(s) -1.25 -2.29 -0.21; Mo(s) 1.75 3.76 -0.29; Mo(s) -1.13 3.79 -0.26; Mo(s) 1.78 -2.23 -0.39; Mo(s) -4.17 -2.14 -0.30; Mo(s) -4.17 0.73 -0.25"}, "doubts": ["Some of these results are doubtful; see the notes after them."], "notes_on_the_results": {"doubts": ["It has a pose 0.70 eV lower in rev-vdW-DF2 that counts as broken, though its Mo–I distance is only 3.69 Å, so its energy depends on where a bond is taken to end.", "In DFT 1 of its 3 starts didn't stay whole, and the lowest of those became Mo(NH)I3* + I*, so this minimum may be a high and short-lived one, whose energy is no guide to how strongly the face binds it."]}, "run_times": ["a search for a fragment's poses with the learned potential PET-MAD (115 atoms): 1,310 s on 16 vCPUs (Intel Xeon).", "relaxations with a learned potential, and not DFT (115 atoms): 34 s on one shared H100.", "rev-vdW-DF2 relaxation of a slab, 4 runs (108 to 115 atoms): 56 to 332 s each on 16 vCPUs (AMD EPYC).", "rev-vdW-DF2 single point on a slab, with a search for lower electronic states, 4 runs (108 to 115 atoms): 31 to 2,124 s each on 16 vCPUs (AMD EPYC, Intel Xeon).", "r²SCAN+rVV10 single point on a slab, with a search for lower electronic states, 2 runs (108 to 115 atoms): 227 to 794 s each on 16 vCPUs (AMD EPYC, Intel Xeon).", "optB88-vdW single point on a slab, with a search for lower electronic states, 2 runs (108 to 115 atoms): 70 to 95 s each on 16 vCPUs (AMD EPYC, Intel Xeon).", "RPBE single point on a slab, with a search for lower electronic states, 2 runs (108 to 115 atoms): 122 to 137 s each on 16 vCPUs (Intel Xeon).", "rev-vdW-DF2 force constants of an adsorbate by finite differences in the DFT code, 2 runs (115 atoms): 324 to 679 s each on 16 vCPUs (AMD EPYC, Intel Xeon)."]}